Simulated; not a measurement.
{"formula": "CoPt2O6", "space_group": "P-31m", "property": "optical response and colour of a metal", "method": {"name": "r²SCAN+U (U = 2.3 eV on Co)", "program": "dft", "known_error": "In our tests on 21 metals, its reflectance near 633 nm missed the measured one by 4 percentage points in the median, but by 19 to 28 in copper, TiN and AuAl₂, and in an earlier test by 38 in VN."}, "notes": ["The spectrum is that of independent particles, without local fields or spin–orbit coupling. The free electrons' damping isn't calculated, but taken as 0.1 eV. The transitions between bands are smeared by 0.1 eV, and their lifetimes, which would smooth peaks and dips, are left out.", "A reflectance is a flat surface's at normal incidence, and the colour is that of its mirror reflection in daylight. They and ε are means over polarisations. The film is free-standing and has that mean ε, and the sunlight is AM1.5G. The sphere is far smaller than the wavelength, and a value for a range is a mean over photon energy. The dip is the lowest clear local minimum from 390 to 750 nm, and its place is only rough.", "These are the figures of the magnetic order that is given, and can change much with that order. The plasma energy and colour can be far off if the moments are false.", "The remaining notes are on the crystal's structure and ground state.", "r²SCAN+U can choose the wrong magnetic order, or give one to a crystal that really has none."], "caution": "Some of these results are doubtful; see the notes after them.", "values": {"unscreened_plasma_energy_of_free_electrons_eV": null, "polarisation_of_plasmon_and_onset": "none, as they are those of the mean ε", "lowest_plasmon_eV": null, "interband_onset_eV": null, "reflectance_percent": {"450 nm": 27, "550 nm": 19, "633 nm": 19, "650 nm": 19}, "permittivity_at_633_nm": {"ε1": 5.4, "ε2": 2.4}, "dip_in_reflectance": {"wavelength_nm": 630, "reflectance_percent": 19}, "interband_ε2": {"0.5 eV": 41, "0.75 eV": 14, "1 eV": 4.5, "1.25 eV": 3.8, "1.5 eV": 3.9, "2 eV": 2.5, "3 eV": 6.0, "5 eV": 8.2}, "colour_CIELAB": {"L*": 52, "a*": 3, "b*": -11, "C*": 11}, "sunlight_absorbed_by_an_opaque_piece_percent": 71, "daylight_through_a_10_nm_film_percent": 72, "width_of_hyperbolic_range_eV": 0.0, "absorption_of_a_small_sphere_in_water_um2_per_um3": {"400 to 700 nm": 7.7, "700 to 1350 nm": 12}, "mean_interband_ε2_from_800_to_2500_nm": 10}, "structure": {"cell": {"a": 5.16, "c": 4.184}, "sites": [["Co", "1a", 0, 0, 0], ["Pt", "2d", "1/3", "2/3", 0.5], ["O", "6k", 0.3447, 0, 0.2519]], "relaxed_in": "r²SCAN+U (U = 2.3 eV on Co)", "starting_structure": "a calculated one from the Alexandria database"}, "ground_state": {"method": "r²SCAN+U", "program": "dft", "energy_above_hull_meV_per_atom": 99, "magnetic_order": "ferromagnetic"}, "notes_on_the_results": {"notes": ["In this method it is a semimetal, whose few free carriers depend on how the Fermi level is smeared. Their plasma energy comes out about 0.9 eV (1.0 across c and 0.6 along c), which is too rough to count as a value, and the plasmon gets none either.", "Up to 8 eV, the mean ε₂ of the transitions between bands has local peaks of 4.3 at 1.4 eV, 6.0 at 3.0 eV, 8.4 at 5.1 eV and 8.2 at 6.3 eV. It is already over 1 at 0.3 eV, the lowest energy that is looked at, so no onset is given.", "At 633 nm, by axis, ε is 7.2 + 2.6i across c and 2.0 + 2.0i along c. Depending on the polarisation, it reflects 23% across c and 10% along c, a contrast of 12 points by the unrounded values.", "Between 0.5 and 5 eV, a small sphere of it in water absorbs with its most prominent peak at 1.03 eV, where its cross-section for each volume is 26 μm² per μm³ and ε is −2.1 + 3.1i for the polarisation that absorbs most. By 5 eV that cross-section has risen further, to 34. The sphere's plasmon needs ε₁ near −3.5 and a small ε₂.", "From 6.35 eV to 8 eV, the highest that is looked at, ε₁ is negative for one polarisation and positive for another, and that is the widest of several such stretches. But to count as hyperbolic it has to be larger in size than ε₂ in both, and no such range is 0.05 eV wide. Within that stretch it comes nearest at 6.95 eV, where ε is −1.9 + 5.8i across c and 1.4 + 4.3i along c.", "The remaining notes are on the crystal's structure and ground state.", "The crystal comes out as a metal with its U, which suits insulators: a U favours moments, and an order of charges or orbitals that would open a gap can be missed.", "Spin–orbit coupling takes the ground state's density of states at the Fermi level from 0.19 to 0.28 per eV per atom."]}, "run_times": {"this_property": ["r²SCAN+U single point with independent-particle optics (9 atoms, 1,200 k-points, 48 empty bands, spin-polarised): 12 min on 16 vCPUs (AMD EPYC)."]}}